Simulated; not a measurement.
{"formula": "Sc6Co2Si", "space_group": "Immm", "property": "electric field gradients and quadrupole couplings", "method": {"name": "r²SCAN", "program": "dft", "known_error": "In our tests on 74 crystals, 83 quadrupole couplings of various elements lay typically 10% from the measured ones, and within 25% four times in five, though small ones can be far off."}, "notes": ["The gradients are for atoms at rest. Vzz is the tensor's principal value of largest size. A coupling is the size of eQVzz/h, for the isotope's tabulated quadrupole moment Q (Stone, IAEA, INDC(NDS)-0833, 2021). A site's number counts its element's sites in the structure's order.", "The remaining notes are on the crystal's structure and ground state.", "r²SCAN puts the magnetic metals Cr, Fe and Co too low in energy beside many of their compounds, so one that has been made can seem unstable, most of all where that element is among its competing phases."], "caution": "Some of these results are doubtful; see the notes after them.", "structure": {"cell": {"a": 8.692, "b": 8.708, "c": 9.04}, "sites": [["Sc", "8l", 0, 0.3001, 0.2386], ["Sc", "8m", 0.1922, 0, 0.1738], ["Sc", "8n", 0.2771, 0.3183, 0], ["Co", "4g", 0, 0.1626, 0], ["Co", "4i", 0, 0, 0.3798], ["Si", "2b", 0, 0.5, 0.5], ["Si", "2d", 0.5, 0, 0.5]], "relaxed_in": "r²SCAN", "starting_structure": "a calculated one from the Alexandria database"}, "values": {"sites": {"Sc1": {"Vzz_1e21_V_per_m2": 2.17, "asymmetry": 0.89, "Vzz_axis": "along a", "isotope": "45Sc", "quadrupole_coupling_size_MHz": 11.5, "highest_NQR_line_MHz": 2.26}, "Sc2": {"Vzz_1e21_V_per_m2": 0.51, "asymmetry": 0.73, "Vzz_axis": "towards a neighbouring Co", "isotope": "45Sc", "quadrupole_coupling_size_MHz": 2.7, "highest_NQR_line_MHz": 0.547}, "Sc3": {"Vzz_1e21_V_per_m2": -5.1, "asymmetry": 0.27, "Vzz_axis": "towards a neighbouring Co", "isotope": "45Sc", "quadrupole_coupling_size_MHz": 27.2, "highest_NQR_line_MHz": 5.78}, "Co1": {"Vzz_1e21_V_per_m2": 8.07, "asymmetry": 0.82, "isotope": "59Co", "quadrupole_coupling_size_MHz": 81.9, "highest_NQR_line_MHz": 16.3}, "Co2": {"Vzz_1e21_V_per_m2": -5.69, "asymmetry": 0.96, "isotope": "59Co", "quadrupole_coupling_size_MHz": 57.8, "highest_NQR_line_MHz": 11.2}, "Si1": {"Vzz_1e21_V_per_m2": -1.86, "asymmetry": 0.08}, "Si2": {"Vzz_1e21_V_per_m2": 1.3, "asymmetry": 0.07}}}, "ground_state": {"method": "r²SCAN", "program": "dft", "energy_above_hull_meV_per_atom": 37, "magnetic_order": "none"}, "notes_on_the_results": {"notes": ["At Co1, Co2, Si1 and Si2, a coarser mesh of k-points may change the gradient by up to a quarter, or by 0.04 × 10²¹ V/m² where it is small.", "Where the asymmetry is near 1, Vzz's sign and axis say little."]}, "run_times": {"this_property": ["r²SCAN single point with electric field gradients, 2 runs (18 atoms): 18 s (256 k-points) and 29 s (576 k-points) on 16 vCPUs (AMD EPYC)."]}}